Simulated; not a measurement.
{"formula": "La2N2S", "space_group": "C2/c", "property": "band gap under pressure", "method": {"name": "r²SCAN, from cells of slightly less and more volume with the shape and atoms relaxed, at 0 K", "program": "dft", "known_error": "In our tests of r²SCAN on nine mostly stiff crystals without moments, the gap's dE/d ln V was on average 1.0 eV from the measured one and its dE/dP 7 meV per GPa, though a soft crystal's error per GPa can be many times that."}, "caution": "Some of these results are doubtful; see the notes after them.", "structure": {"cell": {"a": 13.891, "b": 4.204, "c": 6.689, "beta": 101.44}, "sites": [["La", "8f", 0.1432, 0.2147, 0.146], ["N", "8f", 0.221, 0.366, 0.5303], ["S", "4e", 0, 0.7248, 0.25]], "relaxed_in": "r²SCAN", "starting_structure": "a calculated one from the Alexandria database"}, "values": {"gap_slope_with_pressure_meV_per_GPa": -4.8, "gap_slope_with_log_volume_eV": 0.43, "least_direct_gap_slope_with_log_volume_eV": -0.29, "hydrostatic_bulk_modulus_GPa": 90.3}, "ground_state": {"method": "r²SCAN", "program": "dft", "energy_above_hull_meV_per_atom": 0, "band_gap_eV": 0.81, "magnetic_order": "none"}, "notes_on_the_results": {"notes": ["With 2% less and more volume (steps of 0.02 in ln V), and the shape and atoms relaxed, the pressure changes by +1.89 and −1.72 GPa, which is a bulk modulus of 90.3 GPa. Each 1% of volume changes a by 0.32%, b by 0.36% and c by 0.36%, and the angles too.", "The r²SCAN gap changes by −9 meV when squeezed and by +9 meV when stretched, so dE/d ln V is 0.43 eV and dE/dP is −4.8 meV per GPa.", "The least direct gap changes by +8 meV when squeezed and by −4 meV when stretched, so its dE/d ln V is −0.29 eV and its dE/dP is 3.3 meV per GPa. The two sides differ, so that slope is rough.", "A slope of under 1 eV in the volume is within the method's error, so even its sign is unsure.", "The remaining notes are on the crystal's structure and ground state.", "At its size, the gap in r²SCAN is typically 20 to 40% too narrow, by our tests, and can be under half the real one."]}, "run_times": {"this_property": ["r²SCAN relaxation in a fixed cell, 9 runs (10 atoms, 225 k-points): from 10 s (1 step) to 16 s (4 steps) on 16 vCPUs (AMD EPYC), summing to 2.0 min.", "r²SCAN single point with band energies, 3 runs (10 atoms): from 18 s (128 k-points, bands at 65 k-points) to 21 s (128 k-points, bands at 66 k-points) on 4 vCPUs (AMD EPYC), summing to 58 s.", "Together these used 35 vCPU-minutes."]}}